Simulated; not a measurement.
{"step": "SiH3Cl* → SiH3* + Cl*", "covered_by": "CH2CHCH2*, 7 in the cell, or 4.4 a nm²", "face": "MnP-type RhSi(011)", "about": "Part of a network of reactions for the thermal atomic layer deposition of RhSi on itself. The slab was cut from the crystal at rev-vdW-DF2's lattice (a = 5.570, b = 3.107, c = 6.393 Å), and is 7.0 Å thick, with its lowest 50% of atoms held and Si outermost. In rev-vdW-DF2 it had the lowest surface energy of 38 endings of 9 low-index faces that aren't polar, each in its smallest cell, at chemical potentials midway between those of the film's equilibria with its two neighbouring solids. In rev-vdW-DF2's tests of this slab with Cl, CO and an adatom, a finer k-mesh than the energies' moved an energy of adsorption by up to 0.02 eV (1.2%), and more held layers by 0.05 eV (3.8%), where the percentages are of those energies' mean size. The film is taken to be this form of the crystal, though it may grow in another, or be amorphous.", "method": "Plane-wave PAW DFT in our DFT code. rev-vdW-DF2 made the structures and vibrations, from starts that learned potentials proposed, and r²SCAN+rVV10, optB88-vdW and RPBE are single points on those structures. optB88-vdW is close kin to rev-vdW-DF2, so their agreement shows little. RPBE has no dispersion, so it binds large fragments too weakly, to the slab and to each other. A star marks what is adsorbed. Energies are electronic, with no zero-point energy unless they say so. PET-MAD ran with D3 dispersion. The slab is Rh48Si48, with its lowest 48 atoms held, in a cell of 1.58 nm² by 27.5 Å, with a dipole correction. Its k-mesh is 2×2 shifted for structures and 2×2 shifted for energies, which are extrapolated from a Gaussian smearing of 0.2 eV. Each energy had a search for lower electronic states. rev-vdW-DF2's also tested for a magnet, and the other methods have spin only where it found one. In a bond or a structure the slab's atoms are marked (s) and the layer's (l), and z is from the slab's highest atom under the layer alone. Atoms count as bonded within 1.22 times the sum of their covalent radii plus 0.1 Å, and hollows of different stacking aren't told apart. Wavenumbers are with the slab held still, so by the reduced mass the stretch of a bond to one of its atoms is too low, by up to about half where that atom is much the lighter. The layer is held still too, so the stretch of a heavy atom's bond to one of its light atoms can be several times too low. The layer's copies are spectators, and whatever the equation names is added to them. Every structure has that same count, which stay whole on the slab but are arranged anew, and its energy is taken against the layer alone, as its own search arranged it, which needn't be the lowest way. What is added can squeeze the spectators into the rest of a small cell, which can cost more than on a wide face at this coverage. Only a metal atom that is added, bare or in a complex, may bond to spectators, and not if one of its ligands is their like. Any other bond to one counts as another species, and so as another step. Whether such a layer would form, or last at a process's temperature, isn't tested here. Each reactant and product is at its lowest found, in a cell of its own with the whole layer. But SiH3Cl* was sought by landing the free molecule, so a lower form may lie behind a barrier. A path may pass through such a form, and the values still count from the given one.", "the_layer_alone_in_rev-vdW-DF2": {"copies_by_their_bonds": {"C to 1 Si": 4, "C to 1 Rh (×2); C to 1 Si": 2, "C to 1 Rh; C to 1 Si (×2)": 1}}, "search": "The learned potential PET-MAD began 36 scans and 80 guesses with the bonds half made, tried tops in 64 further arrangements of the spectators, and refined the lowest. DFT tried 4 of its lowest paths, and a lower one may exist. Moves between sites, of the spectators too, are taken to be faster than the step.", "known_errors": ["Against 15 barriers of small molecules on Ru, Rh, Ir and NiAl, derived from measurements (three are those of functionals that match molecular beams, one of them RPBE), the mean absolute error was 0.41 eV (46% of the mean size) in rev-vdW-DF2, 0.50 (55%) in r²SCAN+rVV10, 0.35 (39%) in optB88-vdW and 0.16 (18%) in RPBE. On average rev-vdW-DF2 put the 7 from the gas 0.56 eV (77%) too low, the 5 splittings on the surface 0.29 eV (31%) too low and the 3 recombinations 0.28 eV (22%) too high. In rev-vdW-DF2, 29 differences between them of over 0.2 eV (0.87 on average) were 58% off, and 86% had the right sign. So rev-vdW-DF2 missed our pass mark (0.2 eV and 25%, with differences under 50% off and 85% right in sign). RPBE met it. Trends between faces are barely tested. No measured case had a halogen, a precursor or a large ligand, or was on Mo or a silicide.", "That check is of clean faces. Among spectators only two values were checked, water's binding among O on Ru and CO's barrier to burning among O on Rh (with 0.44 of a layer, against the measured 0.5), and the mean absolute error was 0.18 eV (20% of the mean size) in rev-vdW-DF2, 0.33 (37%) in r²SCAN+rVV10, 0.18 (21%) in optB88-vdW and 0.27 (30%) in RPBE. These are too few for a pass.", "A lower arrangement may exist. A fragment that is no step's reactant has seldom had such a start.", "Of 161 random states and tops on covered faces, a search twice as long from another seed found one lower by over 0.1 eV for 29 (18%), by 1.12 eV at most, and only a higher one for 25. It found one for 1 of the 2 that had none.", "In 14 random cases with no spin in the narrower cells, VASP's r²SCAN+rVV10 gave the saddles' heights over their two ends within 0.008 eV of this program's on average (1.0% of their mean size), and 0.04 eV at worst."], "outcome": "On the lowest proposed path DFT couldn't converge this step's saddle, so the barrier is only an estimate, which may be too high or too low. The top is no stationary point: DFT relaxed it with its reacting coordinates held where PET-MAD's path was highest, and with springs on any other bond within the adsorbate that was about to part. Its distances from the slab were held too, as a first relaxation slid away from that point or was otherwise unsound. ", "top_above_the_reactants_eV": {"clean": {"rev-vdW-DF2": 0.0, "r²SCAN+rVV10": 0.01, "optB88-vdW": 0.01, "RPBE": 0.04}}, "top_above_the_free_molecule_eV": {"clean": {"rev-vdW-DF2": -0.61, "r²SCAN+rVV10": -0.68, "optB88-vdW": -0.54, "RPBE": 0.12}}, "top_above_the_products_eV": {"clean": {"rev-vdW-DF2": 1.13, "r²SCAN+rVV10": 1.25, "optB88-vdW": 1.13, "RPBE": 1.12}}, "reaction_energy_eV": {"covered": {"rev-vdW-DF2": -0.31, "r²SCAN+rVV10": -0.54, "optB88-vdW": -0.08, "RPBE": 1.03, "range": "1.57 eV, 320% of their mean size (0.46 eV without RPBE)", "signs": "differ, but only by RPBE's"}, "clean": {"rev-vdW-DF2": -1.13, "r²SCAN+rVV10": -1.23, "optB88-vdW": -1.12, "RPBE": -1.08}}, "in_rev-vdW-DF2": {"apart": {"SiH3Cl*": "it lies clear of the slab", "Cl*": "Cl to 1 Si", "SiH3*": "Si to 2 Rh; H to 1 Rh"}, "at_the_top": {"bonds_to_the_slab_Å": "none, and the nearest contact is 2.06 Å", "own_bonds_Å": {"Si1–H2": 1.53, "Si1–H3": 1.49, "Si1–H4": 1.48, "Si1–Cl5": 2.07}, "bader_charge_e": -0.03, "bader_charges_e": {"Si1": 2.62, "H2": -0.61, "H3": -0.64, "H4": -0.64, "Cl5": -0.76}, "work_function_eV": {"the_layer_alone": 4.34, "with_it": 4.36}, "wavenumbers_cm-1": "21i 47 72 85 112 365 508 611 653 817 872 913 1852 2157 2218", "to_the_nearest_spectators_Å": ["H3–H(l) 2.04", "Cl5–H(l) 2.63", "Si1–H(l) 3.26"], "structure_Å": "Si1 0.00 0.00 2.21; H2 -1.06 -0.51 1.22; H3 0.30 -1.07 3.19; H4 1.23 0.53 1.57; Cl5 -0.84 1.54 3.32; H(l) 1.40 -2.63 2.47; H(l) -2.92 1.99 1.78; H(l) 2.61 1.04 3.86"}}, "notes": ["SiH3Cl* is bound differently on the clean face (Si to 1 Rh; H to 1 Rh), so the two faces' values are of unlike states.", "On the clean face, the saddle's mode hardly changes the reacting Si–Cl distance, so it's mainly another motion, such as a turn, a slide or an approach to the slab.", "The two faces' tops are bound in unlike ways, so their difference includes a change of path.", "In RPBE the reactant lies above the free molecule at this structure, so barriers and rates from that state mean little there."], "doubts": ["Some of these results are doubtful; see the notes after them."], "notes_on_the_results": {"doubts": ["In rev-vdW-DF2 1 of 6 starts of SiH3Cl* didn't stay as they were. The lowest of those became SiHCl* + 2 H*, 0.26 eV above the given state, which may be short-lived.", "In rev-vdW-DF2 3 of 5 starts of SiH3Cl* on the clean face didn't stay as they were. The lowest of those became SiH2* + Cl* + H*, 1.19 eV below the given state, which may be short-lived.", "In rev-vdW-DF2 1 of 5 starts of SiH3* on the clean face didn't stay as they were. The lowest of those became SiH2* + H*, 0.12 eV below the given state, which may be short-lived."]}, "run_times": ["a search for a fragment's layers with the learned potential PET-MAD (208 atoms): 9,397 s on 16 vCPUs (AMD EPYC).", "anneals by molecular dynamics, and relaxations with a learned potential, and not DFT (152 atoms): 125 s on one shared H100.", "relaxations with a learned potential, and not DFT (152 atoms): 3 s on one shared H100.", "rev-vdW-DF2 relaxation of a slab in our DFT code, 5 runs (152 atoms): 181 to 674 s each on 16 vCPUs (AMD EPYC).", "rev-vdW-DF2 single point on a slab in our DFT code, with a search for lower electronic states, 4 runs (152 to 157 atoms): 73 to 439 s each on 16 vCPUs (AMD EPYC, Intel Xeon).", "a search for a fragment's poses with the learned potential PET-MAD (101 atoms): 338 s on 16 vCPUs (AMD EPYC).", "a search for a step's saddles with the learned potential PET-MAD, 2 runs (101 to 157 atoms): 3,584 to 6,081 s each on 16 vCPUs (AMD EPYC).", "a search for a fragment's poses among spectators with the learned potential PET-MAD (157 atoms): 961 s on 16 vCPUs (Intel Xeon).", "rev-vdW-DF2 search for a saddle and its ends in our DFT code, with the learned potential PET-MAD choosing the steps, 2 runs (157 atoms): 3,249 to 4,438 s each on 16 vCPUs (Intel Xeon).", "r²SCAN+rVV10 single point on a slab in our DFT code, with a search for lower electronic states, 2 runs (152 to 157 atoms): 179 to 235 s each on 16 vCPUs (AMD EPYC).", "optB88-vdW single point on a slab in our DFT code, with a search for lower electronic states, 2 runs (152 to 157 atoms): 48 to 60 s each on 16 vCPUs (AMD EPYC).", "RPBE single point on a slab in our DFT code, with a search for lower electronic states, 2 runs (152 to 157 atoms): 46 to 56 s each on 16 vCPUs (AMD EPYC, Intel Xeon).", "rev-vdW-DF2 relaxation of a held top in our DFT code, with the learned potential PET-MAD choosing the steps (157 atoms): 362 s on 16 vCPUs (Intel Xeon).", "rev-vdW-DF2 force constants of an adsorbate by finite differences in our DFT code (157 atoms): 717 s on 16 vCPUs (AMD EPYC)."]}